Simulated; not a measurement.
{"formula": "AuPO4", "space_group": "C2/c", "property": "elastic stiffness", "method": {"name": "r²SCAN, from the stresses under strains of about 1% with the atoms relaxed, at 0 K", "program": "dft", "known_error": "In our tests of r²SCAN on semiconductors and insulators without moments, the bulk modulus was typically 6% from the measured one (167 crystals), and the shear modulus 4%, mostly too high (57)."}, "notes": ["The constants are the independent ones, in Voigt's notation, with x along a and y in the plane of a and b.", "The first three moduli are a polycrystal's, as Hill's means of Reuss's and Voigt's bounds, and they give the sound speeds and the Debye temperature. The hydrostatic bulk modulus is a single crystal's, in the limit of zero pressure. The minimum conductivity is Cahill's estimate of what vibrations alone would carry in the same solid fully disordered, at high temperature, and isn't the crystal's.", "An elastically stable crystal can still have unstable vibrations.", "The values leave out spin–orbit coupling.", "The remaining notes are on the crystal's structure and ground state.", "In our tests on compounds of Rh, Ir, Pd, Pt or Au with oxygen or a halogen, the gap in r²SCAN was typically 30 to 50% narrower than HSE06's, which may itself be too wide."], "caution": "Some of these results are doubtful; see the notes after them.", "values": {"bulk_modulus_GPa": 32.8, "shear_modulus_GPa": 18.5, "young_modulus_GPa": 46.7, "poisson_ratio": 0.26, "elastically_stable": true, "elastic_constants_GPa": {"C11": 94.6, "C12": 25.7, "C13": 34.3, "C22": 28.1, "C23": 23.3, "C33": 80.4, "C44": 18.1, "C55": 55.9, "C66": 28.2, "C15": -29.4, "C25": 10.8, "C35": -28.4, "C46": 2.0}, "density_g_per_cm3": 5.7, "hydrostatic_bulk_modulus_GPa": 24.6, "bulk_modulus_bounds_GPa": [24.6, 41.1], "shear_modulus_bounds_GPa": [8.6, 28.4], "universal_anisotropy_index": 12, "bulk_over_shear_modulus": 1.77, "young_moduli_along_x_y_z_GPa": [34.4, 6.3, 28.4], "linear_compressibilities_along_x_y_z_per_TPa": [-7.4, 54.5, -6.46], "longitudinal_sound_speed_km_per_s": 3.18, "transverse_sound_speed_km_per_s": 1.8, "mean_sound_speed_km_per_s": 2.0, "debye_temperature_K": 246, "minimum_lattice_thermal_conductivity_W_per_m_K": 0.64}, "structure": {"cell": {"a": 7.725, "b": 5.753, "c": 7.726, "beta": 97.77}, "sites": [["Au", "4c", 0.25, 0.25, 0], ["P", "4e", 0, 0.0757, 0.25], ["O", "8f", 0.0204, 0.2264, 0.0882], ["O", "8f", 0.1694, 0.0686, 0.7859]], "relaxed_in": "r²SCAN", "starting_structure": "a calculated one from the Materials Project"}, "ground_state": {"method": "r²SCAN", "program": "dft", "energy_above_hull_meV_per_atom": 0, "magnetic_order": "none"}, "notes_on_the_results": {"notes": ["The crystal is so anisotropic that its polycrystal's moduli are only a rough guide."]}, "run_times": {"this_property": ["r²SCAN relaxation in a fixed cell for the elastic constants, 9 runs (12 atoms, 108 k-points): from 6 s (1 step) to 30 s (6 steps) on 16 vCPUs, summing to 2.5 min."]}}